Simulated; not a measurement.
{"title": "Electromigration barriers: the Ti adatom on Al3Ti(001)", "crystal": {"formula": "Al3Ti", "structure": "D022", "space group": "I4/mmm (139)", "r²SCAN conventional cell's edges in Å, and its angles": [3.825, 3.825, 8.561, 90.0, 90.0, 90.0]}, "face": "An ideal cut, bare and relaxed, with no search for a reconstruction or segregation. It has Al outermost. Of this plane's 2 ideal cuts it's the lowest in r²SCAN, at the exact composition. Those cuts are all between whole layers. A face with only part of its top layer wasn't among them, and can be lower.", "method": "Plane-wave PAW DFT, in a periodic slab of 80 atoms, 8.4 Å thick, with its lowest layers held, about 15 Å of vacuum and a dipole correction, at the perfect crystal's lattice at 0 K, with no spin–orbit coupling or zero-point energy. The learned potential PET-MAD proposed the starting structures, and gives none of the values. Structures and vibrations are r²SCAN's, without spin, with 0.25 eV of Gaussian smearing and k-points about 0.21 Å⁻¹ apart. Energies are single points on an interpolated mesh that is twice as fine, extrapolated from 0.15 eV of smearing to none, each with a search for lower electronic and magnetic states at 0.29 Å⁻¹. PBEsol and RPBE take those structures, scaled to their own volumes of the crystal. The smooth cutoff's middle is 360 eV in r²SCAN and 360 eV in the others. The vibrations of form 2 were run separately, in 2 minutes on an H100, and aren't among its listed runs.", "lab_check": "This method missed its lab check. The main method differed from 11 measured barriers of a metal's own adatom, on faces of Al, Cu, Ir, Rh and W, by 22% on average (9 too high), and gave no value for 1 more. Our limit for passing is 20%. Vacancies, formation energies and compounds' faces are unchecked.", "our_tests": "In r²SCAN, on pure metals, larger slabs moved 47 defects' easiest barriers on average by 5% of their mean size (0.29 eV at most, and 8 by over 10%), their formation energies by 10% (0.22 eV, and 22), and 39 activation energies by 4% (0.28 eV, and 7). Denser k-points moved barriers and activation energies by under 1% on average, and δD's prefactor by up to twofold. Compounds' faces weren't tested so. A search can miss a lower form or route. ", "about": "As this defect travels it carries 1 Ti atom with it. A migration barrier is the highest saddle of the lowest route found on which the defect advances without end, over the lowest form that has the same atoms, which needn't lie on that route. How much it carries depends on its number too, so the activation energy adds its formation energy, with atoms taken from or given to the bulk. That is an effective energy at 300 °C, with the chemical potentials that the bulk's single defects set at the exact composition. δD is its number per area in equilibrium, with its vibrations' entropy, times its diffusion coefficient and an atom's volume, on a terrace with no steps or thermal expansion. Neither δD nor the activation energy is given where it forms for under 0.15 eV in this slab, since a face with so cheap a defect wouldn't stay as it was cut. Rates are from classical harmonic transition-state theory, with the forms in equilibrium with each other, and are poor for barriers under about 0.15 eV. All methods use r²SCAN's vibrations of all the free atoms, in which any mode under 1.0 THz counts as that, but for a saddle's unstable one. Diffusion is that of a walk on the listed hops. A hop with no prefactor of its own takes that of r²SCAN's limiting one, and a form with no vibrations of its own takes the entropy of r²SCAN's lowest. The walk's count of parallel paths can be threefold off. The temperatures stand for a working chip, an accelerated test and the hottest step in making its wiring, at zero pressure. The current's force isn't calculated here. Lengths are in Å, volumes in Å³, charges in e and moments in μB. Bader charges are rough, and are left out where the program found their basins unstable. In r²SCAN the Ti adatom on (001) rests at 0 K as Ti on Al's site and Al adatom, which is 0.77 eV lower, and its barrier counts from there.", "search": {"about": "The potential tried the extra atom's hops, alone and in exchange with a neighbour. The defect could have at most two further misplaced atoms or empty sites, within about 5 Å, and no deeper than 1.6 Å. It sought no saddle over 7 eV. r²SCAN screened the likely hops by single points, and refined the lowest routes by climbing-image elastic bands.", "on the potential": {"forms": 4, "elastic bands": 28}, "in r²SCAN": {"single points": 11, "relaxations": 4, "elastic bands": 1}}, "supercell": [[7.6493, -7.6493, 0.0], [7.6493, 7.6493, 0.0], [0.0, 0.0, 24.0]], "top layers of the clean face, in r²SCAN": {"Al": {"mean Bader charge": -0.18}}, "forms, with energies over each method's lowest": [{"form": 1, "energy, eV": {"r²SCAN": 0.0, "PBEsol": 0.0, "RPBE": 0.0}, "in r²SCAN": {"parts": [{"part": "Ti on Al's site", "site's depth under the top": 0.0, "neighbours": {"Al": "2 at 2.68, 1 at 2.72, 2 at 2.82, 2 at 2.99", "Ti": "1 at 2.90, 1 at 3.13"}}, {"part": "Al adatom", "height over the top": 1.8, "straight beneath": "Ti, 3.8 down", "neighbours": {"Al": "1 at 2.54, 2 at 2.60", "Ti": "1 at 2.72"}}], "the parts' distances from each other, from an antisite's lattice site": [2.75], "structure": {"elements, in order": "Al24Ti8Al40Ti9", "positions": [[1.9123, 0.0, 6.5], [7.6493, -5.737, 6.5], [0.0, 0.0, 8.6404], [5.737, -3.8247, 6.5], [3.8247, -1.9123, 6.5], [3.8247, -3.8247, 8.6404], [5.737, 0.0, 6.5], [3.8247, 1.9123, 6.5], [3.8247, 0.0, 8.6404], [5.737, 3.8247, 6.5], [11.474, -1.9123, 6.5], [3.8247, 3.8247, 8.6404], [9.5616, -3.8247, 6.5], [7.6493, -1.9123, 6.5], [7.6493, -3.8247, 8.6404], [9.5616, 0.0, 6.5], [7.6493, 1.9123, 6.5], [7.6493, 0.0, 8.6404], [9.5616, 3.8247, 6.5], [7.6493, 5.737, 6.5], [7.6493, 3.8247, 8.6404], [13.3863, 0.0, 6.5], [11.474, 1.9123, 6.5], [11.474, 0.0, 8.6404], [1.9123, 1.9123, 8.6404], [5.737, -1.9123, 8.6404], [5.737, 1.9123, 8.6404], [5.737, 5.737, 8.6404], [9.5616, -1.9123, 8.6404], [9.5616, 1.9123, 8.6404], [1.9123, -1.9123, 8.6404], [5.737, -5.737, 8.6404], [7.6633, -5.7458, 10.7791], [1.9165, 0.0001, 10.778], [1.9353, 1.8829, 12.9464], [7.6959, -5.7646, 14.9445], [3.8154, -1.9164, 10.7667], [5.7431, -3.8329, 10.7568], [5.7346, -1.9387, 12.8574], [5.7557, -3.8732, 14.9108], [3.8694, -2.0082, 14.9358], [3.8157, 1.9163, 10.7666], [5.7304, -0.0001, 10.7724], [5.7342, 1.9385, 12.8577], [5.6291, 0.0011, 14.99], [3.8659, 2.0073, 14.935], [11.4745, -1.9091, 10.759], [5.7431, 3.833, 10.7568], [5.7379, 5.7478, 12.8733], [5.7548, 3.871, 14.9109], [11.428, -1.965, 14.9242], [7.6447, -1.9097, 10.7589], [9.5571, -3.832, 10.7656], [9.548, -1.916, 12.8324], [9.5658, -3.8474, 14.8981], [7.625, -1.9258, 14.9343], [7.6444, 1.9098, 10.7591], [9.5553, 0.0003, 10.7609], [9.548, 1.9164, 12.8329], [9.5553, -0.0009, 14.935], [7.6268, 1.9261, 14.9347], [7.6635, 5.7457, 10.7792], [9.557, 3.8318, 10.7656], [1.9352, -1.8831, 12.9469], [9.5659, 3.8504, 14.8992], [7.6926, 5.7642, 14.944], [11.4747, 1.9092, 10.7591], [13.3901, 0.0, 10.775], [5.7381, -5.7478, 12.8733], [13.2604, 0.0014, 15.0098], [11.4263, 1.9657, 14.9246], [-0.1633, -0.0004, 16.7242], [0.0091, 0.0, 12.9522], [3.833, -3.8409, 12.8669], [3.8311, -0.0003, 12.9142], [3.8327, 3.8409, 12.8671], [7.6533, -3.8435, 12.9151], [7.6172, 0.0002, 12.9506], [7.6529, 3.8432, 12.9151], [11.4628, 0.0002, 12.935], [2.1232, -0.0027, 15.2597]]}}}, {"form": 2, "energy, eV": {"r²SCAN": 0.03, "PBEsol": 0.12, "RPBE": 0.12}, "in r²SCAN": {"parts": [{"part": "Ti on Al's site", "site's depth under the top": 0.0, "moment": 0.87}, {"part": "Al adatom", "height over the top": 1.89, "straight beneath": "Al, 3.8 down", "neighbours": {"Al": "3 at 2.60", "Ti": "1 at 2.68"}, "moment": 0.26}], "the parts' distances from each other, from an antisite's lattice site": [2.75], "its vibrations' entropy over form 1's, in k": 0.9, "its share of these defects at 300 °C": 0.56}}, {"form": 3, "energy, eV": {"r²SCAN": 0.77, "PBEsol": 0.74, "RPBE": 0.69}, "in r²SCAN": {"parts": [{"part": "Ti adatom", "height over the top": 1.79, "straight beneath": "Ti, 3.8 down", "neighbours": {"Al": "4 at 2.59"}, "moment": 1.18}]}}, {"form": 4, "energy, eV": {"r²SCAN": 0.77, "PBEsol": 0.97, "RPBE": 0.84}, "in r²SCAN": {"parts": [{"part": "Ti adatom", "height over the top": 1.99, "straight beneath": "Al, 3.9 down", "neighbours": {"Al": "4 at 2.67"}, "moment": 1.71}]}}], "hops, with energies likewise": [{"hop": 1, "from form": 4, "to form": 3, "moves": ["Ti goes 2.71 Å"], "saddle, eV": {"r²SCAN": 1.58, "PBEsol": 1.7, "RPBE": 1.6}, "r²SCAN Vineyard prefactor from form 1, THz": 13.0}], "directions": {"in any direction": {"the hops in one period of r²SCAN's route, each in some orientation and sense": [1, 1], "limiting hop": {"r²SCAN": 1, "PBEsol": 1, "RPBE": 1}, "migration barrier, eV": {"r²SCAN": 1.58, "PBEsol": 1.7, "RPBE": 1.6, "spread": "0.12 eV, or 7% of their mean size"}, "form 1 isn't on this route, whose barrier from its own lowest form is, in eV": {"r²SCAN": 0.81, "PBEsol": 0.97, "RPBE": 0.91}, "activation energy, with its formation, eV": {"r²SCAN": 3.35, "PBEsol": 3.55, "RPBE": 3.14, "spread": "0.41 eV, or 12% of their mean size"}, "rates": {"r²SCAN unstable mode, i THz": 3.2, "r²SCAN Vineyard prefactor from form 1, in the fixed cell, THz": 13.0, "log10 of the passages over one such saddle each way, per second, over the number of defects in the lowest form": {"100 °C": {"r²SCAN": -8.2, "PBEsol": -9.9, "RPBE": -8.5, "spread": 1.7}, "300 °C": {"r²SCAN": -0.8, "PBEsol": -1.9, "RPBE": -0.9, "spread": 1.1}, "400 °C": {"r²SCAN": 1.3, "PBEsol": 0.4, "RPBE": 1.1, "spread": 0.9}}}, "log10 of the defect's own diffusion coefficient at 300 °C, in cm²/s": {"r²SCAN": -16.6, "PBEsol": -17.4, "RPBE": -16.5}, "log10 of δD, in cm³/s": {"100 °C": {"r²SCAN": -54.0, "PBEsol": -56.7, "RPBE": -51.2, "spread": 5.5}, "300 °C": {"r²SCAN": -38.2, "PBEsol": -40.0, "RPBE": -36.4, "spread": 3.6}, "400 °C": {"r²SCAN": -33.8, "PBEsol": -35.3, "RPBE": -32.2, "spread": 3.1}}, "limiting saddle, in r²SCAN": {"moving atoms": [{"element": "Ti", "off the straight line": 0.01, "neighbours": {"Al": "2 at 2.48, 2 at 3.35"}, "Bader charge": 0.17, "moment": 1.81}], "structure": {"elements, in order": "Al24Ti8Al40Ti9", "positions": [[1.9123, 0.0, 6.5], [7.6493, -5.737, 6.5], [0.0, 0.0, 8.6404], [5.737, -3.8247, 6.5], [3.8247, -1.9123, 6.5], [3.8247, -3.8247, 8.6404], [5.737, 0.0, 6.5], [3.8247, 1.9123, 6.5], [3.8247, 0.0, 8.6404], [5.737, 3.8247, 6.5], [11.474, -1.9123, 6.5], [3.8247, 3.8247, 8.6404], [9.5616, -3.8247, 6.5], [7.6493, -1.9123, 6.5], [7.6493, -3.8247, 8.6404], [9.5616, 0.0, 6.5], [7.6493, 1.9123, 6.5], [7.6493, 0.0, 8.6404], [9.5616, 3.8247, 6.5], [7.6493, 5.737, 6.5], [7.6493, 3.8247, 8.6404], [13.3863, 0.0, 6.5], [11.474, 1.9123, 6.5], [11.474, 0.0, 8.6404], [1.9123, 1.9123, 8.6404], [5.737, -1.9123, 8.6404], [5.737, 1.9123, 8.6404], [5.737, 5.737, 8.6404], [9.5616, -1.9123, 8.6404], [9.5616, 1.9123, 8.6404], [1.9123, -1.9123, 8.6404], [5.737, -5.737, 8.6404], [7.6509, -5.7352, 10.7535], [1.9181, -0.0047, 10.7679], [1.9247, 1.8999, 12.8663], [1.8805, 0.0657, 15.0579], [7.5687, -5.819, 14.8046], [3.8294, -1.9125, 10.7769], [5.7356, -3.8169, 10.7677], [5.7418, -1.9172, 12.9131], [5.792, -3.8431, 15.0475], [3.809, -1.8963, 14.9556], [3.8294, 1.9066, 10.7678], [5.7372, -0.0048, 10.7769], [5.7323, 1.9024, 12.8662], [5.7211, 0.0157, 14.9557], [3.7588, 1.9441, 15.0581], [11.4742, -1.9129, 10.7482], [5.7413, 3.8194, 10.756], [5.7402, 5.7338, 12.8088], [5.7251, 3.8157, 14.9153], [11.519, -1.9002, 14.877], [7.6415, -1.9109, 10.7677], [9.5599, -3.8262, 10.7535], [9.5633, -1.9016, 12.8107], [9.6437, -3.7439, 14.8045], [7.6677, -1.9676, 15.0476], [7.6486, 1.9106, 10.7701], [9.5572, 0.0073, 10.7585], [9.5637, 1.9103, 12.8602], [9.5739, -0.0227, 14.9336], [7.6605, 1.9053, 14.9462], [7.6546, 5.7327, 10.756], [9.5634, 3.8254, 10.7701], [1.9222, -1.9077, 12.8662], [9.5689, 3.8136, 14.9463], [7.6581, 5.7487, 14.9153], [11.4668, 1.9168, 10.7585], [13.387, -0.0002, 10.7482], [5.7262, -5.7386, 12.8108], [13.3742, -0.0449, 14.877], [11.4965, 1.9, 14.9338], [-0.0018, -0.0153, 12.881], [3.8398, -3.8228, 12.9505], [3.8203, 0.0044, 12.9447], [3.84, 3.8265, 12.8809], [7.6447, -3.8201, 12.8882], [7.6474, -0.0152, 12.9506], [7.6504, 3.8236, 12.9274], [11.4705, 0.0035, 12.8863], [1.0345, 2.7905, 16.8047]]}}}}, "for reference, copper's adatom on (111), calculated alike": {"migration barrier, eV": {"r²SCAN": 0.05, "PBEsol": 0.05, "RPBE": 0.05}, "activation energy, with its formation, eV": {"r²SCAN": 0.94, "PBEsol": 0.99, "RPBE": 0.75}}, "doubts": ["Some of these results are doubtful; see the notes after them."], "notes_on_the_results": {"doubts": ["The search found other magnetic states, lower by up to 0.38 eV in r²SCAN, 0.14 eV in PBEsol and 0.18 eV in RPBE. Their energies are used, but their structures weren't relaxed again. r²SCAN tends to overstate metals' magnetism."]}, "run_times": ["r²SCAN relaxation of the crystal, and its stresses in each functional, in the DFT code (4 atoms): 47 s on 16 vCPUs (AMD EPYC).", "r²SCAN relaxation of the clean face in the DFT code (10 atoms): 7 s on 16 vCPUs (AMD EPYC).", "r²SCAN relaxation, 5 runs (80 to 81 atoms): 40 to 96 s each on 16 vCPUs (AMD EPYC 9755, Intel Xeon, Intel Xeon 6975P-C).", "r²SCAN single point, with a search for lower electronic states, in the DFT code, 3 runs (80 to 81 atoms): 21 to 26 s each on one H100.", "PBEsol single point, with a search for lower electronic states, in the DFT code, 2 runs (80 to 81 atoms): 15 to 16 s each on one H100.", "RPBE single point, with a search for lower electronic states, in the DFT code, 2 runs (80 to 81 atoms): 18 to 20 s each on one H100.", "r²SCAN vibrations in the DFT code (80 atoms): 19 s on one H100.", "search for forms and paths on a learned potential (81 atoms): 336 s on 16 vCPUs (AMD EPYC).", "r²SCAN single points on proposed structures in the DFT code, 2 runs (81 atoms): 117 to 168 s each on 16 vCPUs (Intel Xeon 6975P-C).", "r²SCAN climbing-image elastic band in the DFT code (81 atoms): 636 s on 16 vCPUs (AMD EPYC 9755).", "r²SCAN single point, with a search for lower electronic states, in the DFT code, 3 runs (81 atoms): 258 to 1,088 s each on 16 vCPUs (Intel Xeon, Intel Xeon 6975P-C, Intel Xeon Platinum 8375C).", "PBEsol single point, with a search for lower electronic states, in the DFT code, 4 runs (81 atoms): 132 to 343 s each on 16 vCPUs (AMD EPYC, AMD EPYC 9R45, Intel Xeon, Intel Xeon Platinum 8488C).", "RPBE single point, with a search for lower electronic states, in the DFT code, 4 runs (81 atoms): 131 to 360 s each on 16 vCPUs (Intel Xeon, Intel Xeon 6975P-C).", "r²SCAN vibrations, for some of the atoms, in the DFT code, 3 runs (81 atoms): 48 to 94 s each on one H100.", "r²SCAN vibrations, for some of the atoms, in the DFT code (81 atoms): 3,602 s on 16 vCPUs (Intel Xeon Platinum 8488C)."]}